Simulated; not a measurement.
{"formula": "Tl4OTe", "space_group": "P2_1/m", "property": "plasma frequency and Fermi velocity", "method": {"name": "r²SCAN+rVV10", "program": "The DFT code and BoltzTraP2 26.3.1", "known_error": "In our tests on 28 metals, its plasma frequencies missed the measured ones by 13% in the median and were mostly too high, most of all in the magnets Fe and FeSn, at 1.7 and 2.6 times the measured."}, "caution": "Some of these results are doubtful; see the notes after them.", "values": {"plasma_frequency_eV": null, "rms_fermi_velocity_1e5_m_per_s": null, "resistivity_times_mean_free_path_1e-16_ohm_m2": null}, "structure": {"cell": {"a": 6.835, "b": 7.1, "c": 7.544, "beta": 98.4}, "sites": [["Tl", "2e", 0.1135, 0.25, 0.1709], ["Tl", "2e", 0.5693, 0.25, 0.9496], ["Tl", "4f", 0.2924, 0.0021, 0.6056], ["O", "2e", 0.7827, 0.25, 0.2126], ["Te", "2e", 0.9306, 0.25, 0.7358]], "relaxed_in": "r²SCAN+rVV10", "starting_structure": "a calculated one from the Alexandria database"}, "ground_state": {"method": "r²SCAN+rVV10", "program": "dft", "energy_above_hull_meV_per_atom": 69, "magnetic_order": "none"}, "notes_on_the_results": {"notes": ["BoltzTraP2 interpolated the bands from 430 irreducible k-points. The sums over the Fermi surface are at 300 K, without spin–orbit coupling. The plasma frequency is Drude's, unscreened. All electrons are taken to have one mean free path λ, which isn't calculated. Correlations that make electrons heavier are left out. The figures below failed a check, so they are only a guide, and aren't given as values.", "The plasma frequency is 0.27 eV along b, 0.25 at 2° from [10−1] and 0.18 at 4° from [101], with a root mean square of 0.24. The root-mean-square velocity is 2.13 × 10⁵ m/s. On their own k-mesh, these sums have 0.015 states per eV and atom at the Fermi level.", "The resistivity times λ is 1600 × 10⁻¹⁶ Ω m² along b, 1700 at 4° from [10−1] and 2900 at 2° from [101], with a harmonic mean of 1900. A product of over 999 isn't given as a value, since it is only rough, and the k-mesh's noise can make it far too low.", "With under 0.02 states per eV and atom at the Fermi level the sums are unsure, since the k-meshes may miss or misjudge such small pockets of carriers. The valence and conduction bands overlap by next to nothing, if at all, so the number of carriers depends strongly on the temperature.", "A plasma frequency under 0.2 eV may be mostly the k-mesh's noise.", "The remaining notes are on the crystal's structure and ground state.", "The ground state's bands, in r²SCAN+rVV10, touch or overlap only slightly, and that functional can close a real gap."]}, "run_times": {"this_property": ["r²SCAN+rVV10 single point with band energies, 5 runs (12 atoms, 126 k-points): from 17 s (bands at 66 k-points) to 35 s (bands at 320 k-points) on 16 vCPUs (Intel Xeon), summing to 2.4 min.", "BoltzTraP2, band interpolation and Boltzmann transport, 3 runs (12 atoms, 3 bands): from 2 s (66 irreducible k-points) to 2 s (430 irreducible k-points) on 4 vCPUs, summing to 6 s.", "Together these used 38 vCPU-minutes."]}}